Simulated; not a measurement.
{"formula": "Ba2CaAlGe2", "space_group": "Ibam", "property": "plasma frequency and Fermi velocity", "method": {"name": "r²SCAN", "program": "The DFT code and BoltzTraP2 26.3.1", "known_error": "In our tests on 28 metals, its plasma frequencies missed the measured ones by 13% in the median and were mostly too high, most of all in the magnets Fe and FeSn, at 1.7 and 2.6 times the measured."}, "notes": ["BoltzTraP2 interpolated the bands from 5267 irreducible k-points. The sums over the Fermi surface are at 300 K, without spin–orbit coupling. The plasma frequency is Drude's, unscreened. All electrons are taken to have one mean free path λ, which isn't calculated. Correlations that make electrons heavier are left out.", "These are the figures of the magnetic order that is given, and can change much with that order."], "caution": "The crystal's structure or ground state is in some doubt; see the notes after the results.", "values": {"plasma_frequency_eV": 1.79, "rms_fermi_velocity_1e5_m_per_s": 2.82, "resistivity_times_mean_free_path_1e-16_ohm_m2": 46.1, "lowest_plasma_frequency_eV": 1.43, "highest_plasma_frequency_eV": 2.04, "resistivity_times_mean_free_path_along_best_axis_1e-16_ohm_m2": 37.3, "resistivity_times_mean_free_path_along_worst_axis_1e-16_ohm_m2": 66.2, "spin_polarisation_of_current_percent": 50}, "structure": {"cell": {"a": 7.064, "b": 15.051, "c": 6.871}, "sites": [["Ba", "8j", 0.2168, 0.3228, 0], ["Ca", "4a", 0, 0, 0.25], ["Al", "4b", 0.5, 0, 0.25], ["Ge", "8j", 0.2152, 0.5918, 0]], "relaxed_in": "r²SCAN", "starting_structure": "a calculated one from the Alexandria database"}, "ground_state": {"method": "r²SCAN", "program": "dft", "energy_above_hull_meV_per_atom": 69, "magnetic_order": "ferromagnetic", "kind_of_order_is_decided_in_this_method": false}, "notes_on_the_results": {"notes": ["The plasma frequency is 2.04 eV along c, 1.86 along a and 1.43 along b, with a root mean square of 1.79.", "The resistivity times λ is 37.3 × 10⁻¹⁶ Ω m² along c, 43.2 along a and 66.2 along b, with a harmonic mean of 46.1.", "The mean plasma frequency is 1.55 eV for the majority spin and 0.90 eV for the minority spin, which add in squares. In these sums the two spins have 0.41 and 0.07 states per eV and atom, with root-mean-square velocities of 2.63 and 3.77 × 10⁵ m/s. With one relaxation time, the current's spin polarisation is 50%, in favour of the majority spin.", "The remaining notes are on the crystal's structure and ground state.", "The magnetic order is undecided, since a rougher run with opposed spins, which are slight within the atomic spheres, ended near or below parallel spins and wasn't followed up. DFT often gives a metal weak moments that the real one lacks, so this one's may not be real."]}, "run_times": {"this_property": ["r²SCAN single point with band energies, 16 runs (12 atoms, 245 k-points, spin-polarised): from 25 s (bands at 40 k-points) to 1.9 min (bands at 1,053 k-points) on 16 vCPUs (AMD EPYC), summing to 21 min.", "BoltzTraP2, band interpolation and Boltzmann transport, 5 runs (12 atoms, 7 bands): from 2 s (110 irreducible k-points) to 17 s (1,805 irreducible k-points) on 4 vCPUs (Intel Xeon), summing to 29 s.", "BoltzTraP2, band interpolation and Boltzmann transport (12 atoms, 7 bands, 5,267 irreducible k-points): 1.9 min on 32 vCPUs (AMD EPYC).", "Together these used 6.6 vCPU-hours."]}}